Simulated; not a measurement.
{"material": "amorphous SiO₂/largely crystalline HfO₂ with an oxide layer of Sm, at 3.6×10¹⁴ cations/cm²", "family": "thinner and thicker dipole layers between amorphous silica and largely crystalline hafnia", "design": {"dopant": "Sm", "codopant": null, "share": 50, "cations": 4}, "added_cations_1e14_per_cm2": {"Sm": 3.63}, "method": "Learned potentials made this structure. NEP89 quenched the two films, and PET-MAD relaxed them, and then, with every mass set to 25 u, melted the middle of the stack at 5000 K, held it at 3200 K for 4.5 ps, cooled it to 1400 K in 9 ps and then to 100 K, and relaxed it. r²SCAN in our DFT code at 500 eV (PAW, Γ point, dipole correction) then relaxed it for up to 12 steps, towards 0.12 eV/Å. Atoms tagged 0 stayed where the potentials put them, and those tagged 2 moved as one body. The undoped stacks' and crystalline oxides' values were calculated beforehand in our DFT code, with the same PAW files. A threshold shift is the vacuum step of a blank, which is the same stack with a layer of HfO₂, less this stack's. The learned potential is poor for open 4f shells, so it melted Y in place of Sm, and only the DFT relaxation tells the two apart. There Sm is trivalent, with its 4f electrons held in the core, so their levels are left out of the gap. The blank's layer has as many cations as this one. What HSE06 adds to the blank is taken from a blank with eight. No cell was tested for whether bonds still join the silica to the hafnia.", "check_against_measurements": "At this dose the method failed its check. With La, Al and Y, mean shifts from the blank were 0.165 V off, where predicting no shift gives 0.166, though the three came out in the measured order. From the stack with no layer, which wasn't the check's zero, they were 0.05 V off. The measured values were interpolated or scaled from other doses, and the other elements and quantities are unchecked at this one. No measured shift was compared for Sm.", "limits": "There is no silicon channel, gate metal or fixed charge, and the layer was put at the interface by hand. The potentials have no explicit long-range electrostatics. PET-MAD's energies favour large dipoles more than r²SCAN's do, so it probably exaggerates differences between layers. The slab's free faces can set its gap. The melt's height is fixed by an assumed volume for each oxide, which the added thickness mostly repeats.", "note": "This is one small glass. Its step scatters from glass to glass by 0.6 to 1.2 V, depending on the layer, so only the mean of many is a prediction. A state's shares are as our DFT code divides it among the atoms, and another division would give other shares.", "caution": "Some of these results are doubtful; see the notes after them.", "zero_of_the_shifts": "The blank only adds HfO₂ to HfO₂, which should shift nothing, yet its vacuum step lies 0.21 ± 0.05 V from that of the stack with no layer, for an unknown cause. So the zero of these shifts is unsure by about that much, and those from the blank were mostly more negative than the measured ones.", "threshold_shift_of_all_cells_V": {"mean": -0.344, "standard_error": 0.074, "cells": 128, "mean_from_the_stack_with_no_layer": -0.13}, "r2SCAN": {"vacuum_step_hafnia_less_silica_eV": -1.571, "slab_gap_eV": 4.33, "highest_filled_state_shares": {"O": 0.95, "Si": 0.03, "Hf": 0.01, "Sm": 0.01}, "lowest_empty_state_shares": {"O": 0.4, "Si": 0.0, "Hf": 0.6, "Sm": 0.0}, "threshold_shift_V": 0.199, "largest_force_left_eV_per_angstrom": 0.466, "dopants": {"Sm": {"effective_coordination_number": 5.53, "oxygen_bond_angstrom": 2.347, "share_of_its_oxygens_on_Si": 0.55, "share_of_its_oxygens_on_Hf": 0.65}}, "Si_O_Si_bridges": 43, "oxygens_on_one_Si": 10, "O_O_bonds": 0}, "structure_from_the_learned_potentials": {"cell_angstrom": [10.5, 10.5, 28.0], "elements": "O O O O O O O O O Si O O Si Si O Si Si Si O O O O O O O Si O O O O O Si O O O O O O O O O O Si Si Si O Si O O O Si O O O Si Si O O Si Si Si O Si O Si Si O O Si O Si Si O Hf O O O O O O O Hf Hf O O O Hf Hf O Hf O O O Hf Hf O Hf O O O Hf O O O O O O Hf O O O O Hf O O Hf O Hf Hf O O O O Hf O Hf O O O O O Hf O Hf Hf O Hf Hf O Hf O Hf O O Sm O Sm O O Sm O O O Sm", "tags": "1001000100101011101011011101100011011110001100100000001011101111101100002221211212211121211222111111121212112122211111221221121112222212212221221111111111", "positions_angstrom": [[4.819, 3.542, 10.526], [7.977, 2.748, 6.968], [0.426, 9.484, 7.551], [5.988, 1.667, 12.005], [2.584, 2.646, 5.841], [4.185, 0.449, 6.302], [9.515, 9.741, 5.364], [1.606, 5.763, 9.94], [2.039, 4.202, 7.867], [7.746, 1.691, 8.164], [0.485, 10.172, 12.111], [6.371, 1.012, 7.707], [2.412, 0.677, 9.539], [0.568, 9.525, 5.924], [9.352, 2.058, 18.386], [5.249, 4.935, 9.789], [1.738, 5.544, 11.516], [9.56, 9.828, 8.338], [6.453, 10.158, 10.44], [1.297, 8.131, 5.427], [8.657, 6.102, 10.269], [3.988, 0.432, 9.859], [8.597, 4.931, 5.727], [0.221, 7.732, 11.145], [7.54, 1.988, 9.782], [4.84, 2.844, 12.003], [0.085, 3.268, 6.339], [8.727, 7.029, 12.854], [5.213, 7.619, 13.028], [8.351, 9.051, 7.583], [9.152, 0.88, 8.168], [5.559, 10.349, 6.96], [5.302, 3.898, 13.134], [0.185, 5.479, 12.088], [2.138, 6.81, 7.603], [1.791, 1.835, 10.493], [1.683, 9.753, 9.877], [6.19, 5.236, 15.221], [2.284, 4.09, 11.866], [9.245, 4.48, 8.311], [2.243, 1.184, 7.993], [7.773, 6.522, 7.678], [9.559, 6.631, 11.558], [4.454, 7.184, 11.672], [9.147, 3.828, 6.802], [1.614, 5.299, 5.544], [6.258, 3.83, 14.472], [8.038, 7.598, 5.341], [1.598, 0.23, 5.591], [6.657, 4.666, 8.938], [1.607, 3.85, 6.349], [4.051, 5.562, 8.861], [10.165, 6.702, 6.707], [6.602, 9.758, 5.82], [7.192, 1.002, 11.043], [1.216, 6.734, 6.268], [3.494, 2.043, 12.445], [5.755, 9.612, 14.84], [5.031, 9.68, 9.783], [2.69, 1.112, 6.424], [4.734, 8.402, 14.387], [2.885, 6.623, 12.081], [0.412, 9.306, 10.796], [4.408, 8.425, 10.619], [1.978, 2.484, 11.978], [8.066, 5.465, 8.858], [5.374, 6.037, 10.981], [9.574, 9.544, 9.901], [8.619, 6.443, 6.305], [5.19, 9.317, 8.192], [2.451, 5.576, 8.615], [8.099, 9.102, 5.971], [5.551, 3.926, 20.841], [4.081, 7.426, 22.229], [2.785, 2.18, 22.604], [9.466, 5.626, 18.702], [5.228, 9.176, 22.654], [6.942, 5.843, 18.875], [8.469, 10.04, 14.507], [8.08, 3.928, 20.651], [4.066, 5.35, 17.913], [6.667, 5.676, 21.132], [1.417, 2.179, 21.129], [1.573, 2.202, 19.018], [7.217, 7.59, 16.799], [1.942, 7.032, 16.761], [1.418, 9.178, 21.126], [0.317, 5.664, 17.065], [10.479, 2.176, 22.655], [2.777, 0.517, 18.427], [1.596, 3.861, 16.94], [2.786, 9.181, 22.601], [2.784, 5.682, 22.603], [4.081, 0.426, 22.231], [8.244, 3.972, 18.458], [4.052, 2.396, 18.324], [2.812, 3.943, 18.549], [1.576, 0.683, 16.918], [4.503, 0.134, 17.428], [5.688, 2.476, 15.303], [5.791, 9.13, 17.038], [2.831, 7.428, 20.644], [2.105, 9.154, 18.934], [5.226, 5.676, 22.654], [7.079, 0.444, 16.898], [8.035, 5.679, 22.608], [6.891, 2.069, 19.037], [5.741, 2.014, 17.34], [0.301, 3.929, 20.842], [6.876, 9.212, 18.931], [0.302, 7.428, 20.841], [10.479, 9.178, 22.654], [9.332, 7.428, 22.234], [0.733, 2.276, 12.985], [10.15, 1.786, 15.228], [5.79, 5.954, 17.084], [8.269, 0.775, 12.222], [10.187, 0.259, 13.799], [4.08, 3.925, 22.232], [8.081, 0.428, 20.65], [9.448, 9.265, 18.59], [8.037, 2.18, 22.609], [8.082, 7.427, 20.65], [0.367, 2.231, 17.075], [1.647, 5.684, 18.991], [6.668, 2.178, 21.134], [4.777, 7.806, 18.173], [0.226, 8.982, 14.564], [3.236, 8.86, 14.145], [2.831, 0.428, 20.645], [5.553, 0.428, 20.842], [9.334, 0.426, 22.233], [0.302, 0.428, 20.838], [1.416, 5.679, 21.128], [2.902, 7.339, 18.48], [5.228, 2.177, 22.659], [6.669, 9.177, 21.131], [8.273, 0.301, 18.604], [5.555, 7.427, 20.841], [9.331, 3.927, 22.236], [8.036, 9.18, 22.607], [8.482, 7.486, 18.474], [2.828, 3.928, 20.648], [10.478, 5.678, 22.657], [6.897, 0.895, 14.116], [9.674, 7.274, 16.783], [9.895, 3.813, 14.252], [0.335, 5.672, 14.953], [9.491, 4.02, 16.692], [1.714, 7.507, 14.666], [6.574, 3.915, 17.345], [7.752, 3.304, 14.048], [4.86, 7.511, 15.749], [8.76, 7.908, 14.876]]}, "structure_after_r2SCAN": {"cell_angstrom": [10.5, 10.5, 28.0], "elements": "O O O O O O O O O Si O O Si Si O Si Si Si O O O O O O O Si O O O O O Si O O O O O O O O O O Si Si Si O Si O O O Si O O O Si Si O O Si Si Si O Si O Si Si O O Si O Si Si O Hf O O O O O O O Hf Hf O O O Hf Hf O Hf O O O Hf Hf O Hf O O O Hf O O O O O O Hf O O O O Hf O O Hf O Hf Hf O O O O Hf O Hf O O O O O Hf O Hf Hf O Hf Hf O Hf O Hf O O Sm O Sm O O Sm O O O Sm", "tags": "1001000100101011101011011101100011011110001100100000001011101111101100002221211212211121211222111111121212112122211111221221121112222212212221221111111111", "positions_angstrom": [[4.778, 3.492, 10.39], [7.977, 2.748, 6.968], [0.426, 9.484, 7.551], [6.033, 1.808, 11.985], [2.584, 2.646, 5.841], [4.185, 0.449, 6.302], [9.515, 9.741, 5.364], [1.617, 5.856, 9.93], [2.039, 4.202, 7.867], [7.746, 1.691, 8.164], [0.41, 10.278, 12.179], [6.371, 1.012, 7.707], [2.36, 0.656, 9.54], [0.568, 9.525, 5.924], [9.213, 2.299, 18.121], [5.247, 4.909, 9.751], [1.844, 5.515, 11.468], [9.56, 9.828, 8.338], [6.396, 10.221, 10.435], [1.297, 8.131, 5.427], [8.711, 6.118, 10.228], [3.931, 0.408, 9.851], [8.597, 4.931, 5.727], [0.113, 7.818, 11.372], [7.504, 2.055, 9.734], [4.794, 2.846, 11.888], [0.085, 3.268, 6.339], [8.704, 6.543, 12.864], [5.372, 7.69, 12.893], [8.351, 9.051, 7.583], [9.152, 0.88, 8.168], [5.559, 10.349, 6.96], [5.052, 4.031, 12.95], [0.289, 5.451, 12.01], [2.138, 6.81, 7.603], [1.714, 1.828, 10.461], [1.611, 9.752, 9.94], [5.58, 5.402, 15.069], [2.355, 4.047, 11.746], [9.245, 4.48, 8.311], [2.243, 1.184, 7.993], [7.773, 6.522, 7.678], [9.588, 6.551, 11.54], [4.546, 7.182, 11.598], [9.147, 3.828, 6.802], [1.614, 5.299, 5.544], [5.95, 4.045, 14.31], [8.038, 7.598, 5.341], [1.598, 0.23, 5.591], [6.657, 4.666, 8.938], [1.607, 3.85, 6.349], [4.051, 5.562, 8.861], [10.165, 6.702, 6.707], [6.602, 9.758, 5.82], [7.151, 1.075, 10.995], [1.216, 6.734, 6.268], [3.518, 1.953, 12.318], [5.91, 9.848, 14.527], [5.004, 9.694, 9.769], [2.69, 1.112, 6.424], [4.802, 8.803, 13.96], [2.986, 6.581, 12.067], [0.33, 9.378, 10.89], [4.416, 8.376, 10.519], [2.02, 2.449, 11.933], [8.066, 5.465, 8.858], [5.428, 5.994, 10.945], [9.553, 9.508, 9.896], [8.619, 6.443, 6.305], [5.19, 9.317, 8.192], [2.451, 5.576, 8.615], [8.099, 9.102, 5.971], [5.416, 4.13, 20.568], [3.946, 7.63, 21.956], [2.65, 2.383, 22.33], [9.328, 5.857, 18.499], [5.092, 9.38, 22.381], [6.817, 6.012, 18.668], [8.867, 10.184, 14.429], [7.945, 4.131, 20.378], [3.969, 5.55, 17.812], [6.532, 5.88, 20.859], [1.281, 2.383, 20.856], [1.418, 2.374, 18.703], [7.09, 7.712, 16.524], [1.935, 7.187, 16.582], [1.283, 9.382, 20.853], [0.255, 5.947, 16.903], [10.344, 2.38, 22.382], [2.592, 0.714, 18.033], [1.49, 4.107, 16.665], [2.651, 9.384, 22.328], [2.649, 5.886, 22.329], [3.946, 0.63, 21.958], [8.139, 4.205, 18.219], [3.88, 2.571, 18.001], [2.674, 4.129, 18.289], [1.411, 0.967, 16.442], [4.377, 0.302, 17.137], [5.522, 2.644, 15.107], [5.712, 9.341, 16.669], [2.696, 7.632, 20.371], [2.025, 9.371, 18.616], [5.09, 5.879, 22.381], [6.986, 0.668, 16.617], [7.9, 5.883, 22.335], [6.742, 2.268, 18.775], [5.602, 2.197, 17.086], [0.166, 4.132, 20.569], [6.754, 9.429, 18.635], [0.167, 7.632, 20.568], [10.344, 9.382, 22.381], [9.196, 7.631, 21.961], [0.91, 2.288, 13.077], [9.773, 2.066, 15.043], [5.668, 6.136, 16.928], [8.292, 0.888, 12.073], [10.659, 0.39, 14.035], [3.944, 4.129, 21.959], [7.946, 0.631, 20.376], [9.329, 9.501, 18.427], [7.902, 2.383, 22.336], [7.947, 7.63, 20.377], [0.179, 2.541, 16.781], [1.519, 5.884, 18.744], [6.533, 2.382, 20.861], [4.732, 7.957, 17.82], [0.61, 9.045, 14.58], [3.377, 9.228, 13.426], [2.695, 0.632, 20.372], [5.418, 0.632, 20.569], [9.198, 0.63, 21.96], [0.167, 0.631, 20.565], [1.281, 5.883, 20.855], [2.871, 7.529, 18.26], [5.092, 2.38, 22.386], [6.534, 9.381, 20.858], [8.15, 0.522, 18.349], [5.42, 7.63, 20.568], [9.196, 4.131, 21.962], [7.901, 9.384, 22.334], [8.339, 7.727, 18.249], [2.693, 4.132, 20.374], [10.343, 5.882, 22.383], [7.322, 1.247, 14.108], [9.654, 7.586, 16.719], [9.701, 4.261, 13.975], [0.229, 6.081, 14.81], [9.411, 4.322, 16.466], [2.178, 7.586, 14.414], [6.512, 4.121, 17.068], [7.511, 3.744, 13.947], [4.506, 8.025, 15.377], [9.037, 7.99, 14.651]]}, "notes_on_the_results": {"known_limit": "Where our DFT code holds a lanthanide's 4f shell in the core, it uses pslibrary's PAW files with an added f projector. That projector was set by agreement with VASP, so a repeat in VASP isn't wholly independent. "}, "run_times": ["melt and quench of 2 cells with the learned potential PET-MAD, 64 runs (154 atoms): 2,962 to 6,970 s each on 4 vCPUs (AMD EPYC).", "r²SCAN relaxation in our DFT code, 128 runs (154 atoms): 125 to 928 s each on 16 vCPUs (AMD EPYC, Intel Xeon).", "HSE06 single point in our DFT code, 4 runs (154 atoms): 391 to 704 s each on 16 vCPUs (AMD EPYC, Intel Xeon)."]}